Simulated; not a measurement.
{"formula": "CsSmHgTe3", "space_group": "Cmcm", "property": "relaxed structure and formation energy", "method": {"name": "r²SCAN+rVV10", "program": "our DFT code"}, "notes": ["A learned potential took the relaxation's first steps, and DFT finished it. No distortion of lower symmetry was looked for, except any that an order of spins or orbitals brings, so the crystal may be unstable against one.", "The values with spin–orbit coupling rest on a further run, with no atom moved. All the others leave it out.", "The hull is built from a list of measured and predicted phases of these elements, in the same method. Most of those were relaxed by a learned potential and then loosely by DFT, which in a few left the potential's cell as it was.", "A label such as Te1 counts that element's sites, in the structure's order.", "Our list of phases has no other structure of this formula, so none was compared.", "Sm is calculated as trivalent, with its 4f electrons held in the core, so their moment and levels are left out. Its PAW file is pslibrary's, regenerated with an added f projector that was set by agreement with VASP.", "Holding 4f in the core leaves false steps in formation energy from one lanthanide to the next. The energy above the hull mostly cancels these steps. A frozen 4f shell overstates the lanthanides' contraction. In our r²SCAN tests against measured cells, insulators' volumes were typically 2% too large with Pr or Nd and 1 to 2% too small with Dy to Tm, against 0.5% too large with Y, La or Lu. Sm's empty 4f level may really lie below the conduction band, and narrow the gap.", "The gap in r²SCAN+rVV10 is typically 20 to 30% too narrow, by our tests.", "With spin–orbit coupling a gap in r²SCAN+rVV10 is usually too narrow, so it needn't be nearer the real one than the gap without.", "Its values with spin–orbit coupling are our DFT code's without it, plus the changes that VASP finds in r²SCAN, since our DFT code can't add it with our PAW files that hold 4f electrons in the core."], "structure": {"cell": {"a": 4.526, "b": 16.688, "c": 11.852}, "sites": [["Cs", "4c", 0, 0.2502, 0.25], ["Sm", "4a", 0, 0, 0], ["Hg", "4c", 0, 0.5438, 0.25], ["Te", "4c", 0, 0.9343, 0.25], ["Te", "8f", 0, 0.372, 0.5463]], "relaxed_in": "r²SCAN+rVV10", "before_relaxation": {"source": "a calculated one from the Open Quantum Materials Database", "space_group": "Cmcm", "cell": {"a": 4.572, "b": 17.212, "c": 11.932}, "sites": [["Cs", "4c", 0, 0.2486, 0.25], ["Sm", "4a", 0, 0, 0], ["Hg", "4c", 0, 0.5388, 0.25], ["Te", "4c", 0, 0.932, 0.25], ["Te", "8f", 0, 0.376, 0.5473]]}}, "values": {"formation_energy_eV_per_atom": -1.206, "energy_above_hull_meV_per_atom": 0, "band_gap_eV": 1.29, "gap_is_direct": true, "least_direct_gap_eV": 1.29, "density_g_per_cm3": 6.43, "volume_Å3_per_atom": 37.3, "magnetic_order_without_4f_moments": "none", "formation_energy_with_spin_orbit_eV_per_atom": -1.2, "band_gap_with_spin_orbit_eV": 1.06, "least_direct_gap_with_spin_orbit_eV": 1.06, "dimensions_of_bonding": 3, "is_polar": false, "nearest_neighbours_Å": {"Hg–Te": 2.79, "Sm–Te": 3.16, "Cs–Te": 3.82}, "neighbours": {"Cs": "8 Te (2 at 3.82, 4 at 3.89 and 2 at 4.06 Å)", "Sm": "6 Te at 3.16 Å [SmTe₆ octahedron, angles 86 to 94°]", "Hg": "4 Te (2 at 2.79 and 2 at 2.91 Å) [HgTe₄ tetrahedron, angles 102 to 120°]", "Te1": "2 Hg at 2.91 Å, 2 Sm at 3.16 Å and 2 Cs at 3.82 Å", "Te2": "1 Hg at 2.79 Å, 2 Sm at 3.16 Å and 3 Cs (2 at 3.89 and 1 at 4.06 Å)"}, "shortest_distances_of_other_pairs_Å": {"Sm–Hg": 3.8}, "lowest_mixture_of_other_formulas": [{"formula": "CsSmTe2", "space_group": "R-3m", "share_of_atoms": 0.667, "formation_energy_eV_per_atom": -1.682, "structure_is_by_analogy": true}, {"formula": "HgTe", "space_group": "F-43m", "share_of_atoms": 0.333, "formation_energy_eV_per_atom": -0.161, "structure_is_from": "the Materials Project"}], "energy_above_that_mixture_meV_per_atom": -32}, "notes_on_the_results": {"notes": ["Through its 6 Te, Sm shares edges with 2 Sm and 4 Hg, and corners with 2 Sm (Sm–Te–Sm 139°). Through its 4 Te, Hg shares edges with 4 Sm, and corners with 2 Hg (Hg–Te–Hg 102°). That count leaves out Cs.", "The formation energy is relative to bcc Cs, rhombohedral Sm, solid Hg and trigonal Te.", "The relaxed crystal is itself among the listed phases, one from OQMD.", "No moments survive from a start with parallel spins.", "The band gap is direct, at Γ.", "In VASP's r²SCAN, the gap with spin–orbit coupling is 1.08 eV, against 1.31 eV without it. Its band edges weren't searched for again with spin–orbit coupling, so its gap with that may be too wide."], "on_the_method": {"known_error": "On compounds with a large volume per atom in our tests, it missed measured formation enthalpies by 0.06 eV per atom and volumes by 1.7% on average. Its competing phases and elements may have used any of our builds. Put on one zero, their energies agreed within 0.13 meV per atom in nine of ten, but about one magnetic run in fifty ended in another state."}}, "run_times": {"relaxation_and_ground_state": ["The learned potential PET-OMat, first guess at the structure, which DFT may not use (12 atoms): 7 s on 4 vCPUs (AMD EPYC).", "Our DFT code, r²SCAN+rVV10 single point (12 atoms, 24 k-points, spin-polarised): 26 s on 4 vCPUs (Intel Xeon).", "Our DFT code, r²SCAN+rVV10 relaxation, 2 runs (12 atoms): 12 s (24 k-points, 7 steps) and 14 s (96 k-points, 4 steps) on 16 vCPUs (Intel Xeon).", "Our DFT code, r²SCAN+rVV10 single point with band energies (12 atoms, 24 k-points, bands at 48 k-points): 12 s on 16 vCPUs (Intel Xeon).", "Our DFT code, r²SCAN+rVV10 single point with band energies (12 atoms, 24 k-points, bands at 4 k-points): 16 s on 4 vCPUs (Intel Xeon)."]}}